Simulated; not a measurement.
{"formula": "Mn4AuGaN2", "space_group": "P-6m2", "property": "altermagnetism and spin splitting", "method": {"name": "r²SCAN", "program": "dft", "known_error": "Its classing of a given order agreed with a second analysis for all 137 antiferromagnets in our tests, so it is as sure as the calculated order and structure."}, "notes": ["The values leave out spin–orbit coupling.", "The remaining notes are on the crystal's structure and ground state.", "r²SCAN can give a metal moments that are too large, or that the real one lacks, and can choose the wrong order.", "r²SCAN's large moments on Mn made several metals' volumes over 5% too large in our tests."], "caution": "The crystal's structure or ground state is in some doubt; see the notes after the results.", "values": {"is_altermagnet": false, "largest_spin_moment_within_a_sphere_μB": 3.38, "best_other_order_less_best_altermagnet_meV_per_magnetic_atom": -99}, "structure": {"cell": {"a": 2.975, "c": 13.221}, "sites": [["Mn", "2g", 0, 0, 0.3406], ["Mn", "2h", "1/3", "2/3", 0.1669], ["Au", "1a", 0, 0, 0], ["Ga", "1d", "1/3", "2/3", 0.5], ["N", "2i", "2/3", "1/3", 0.2532]], "relaxed_in": "r²SCAN", "starting_structure": "a calculated one from the Open Quantum Materials Database"}, "ground_state": {"method": "r²SCAN", "program": "dft", "energy_above_hull_meV_per_atom": 73, "magnetic_order": "antiferromagnetic"}, "notes_on_the_results": {"notes": ["In the calculated order, spins are opposed in 2/3 of the Mn1–Mn2 pairs at 2.87 Å and in 2/3 of the Mn1–Mn1 pairs at 2.97 Å. An element's sites are numbered as they come in the structure. The real crystal's pattern can be another.", "It isn't an altermagnet, since a translation takes one spin's atoms to the other's, which makes the two spins' bands the same at every k-point. Of the orders that were searched, the best altermagnet lies 99 meV per Mn higher. That compares the best order of each sort on the structure and k-points of the search's rougher runs, and so leaves out what each gains by relaxing.", "The remaining notes are on the crystal's structure and ground state.", "In its magnetic order, a distortion strains the crystal by up to 1.4% and shifts atoms by up to 0.08 Å, which is averaged out in the structure that is given."]}}